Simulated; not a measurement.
{"formula": "Mg2Cd2O3(OH)2", "space_group": "P-3m1", "property": "relaxed structure and formation energy", "method": {"name": "r²SCAN+rVV10", "program": "dft", "known_error": "On layered crystals in our tests, it missed measured formation enthalpies by 0.08 eV per atom and volumes by 1.9% on average. Its competing phases and elements may have used any of our builds. Put on one zero, their energies agreed within 0.13 meV per atom in nine of ten, but about one magnetic run in fifty ended in another state."}, "notes": ["A learned potential took the relaxation's first steps, and DFT finished it. No distortion of lower symmetry was looked for, except any that an order of spins or orbitals brings, so the crystal may be unstable against one.", "The hull is built from a list of measured and predicted phases of these elements, in the same method. Most of those were relaxed by a learned potential and then loosely by DFT, which in a few left the potential's cell as it was.", "A label such as O1 counts that element's sites, in the structure's order.", "The formation energy is relative to hcp Mg, hcp Cd, O₂ molecules and H₂ molecules.", "Our list of phases has no other structure of this formula, so none was compared.", "The gap of an oxide of Zn, Cd, In or tetravalent Sn in r²SCAN+rVV10 is often half the real one."], "structure": {"cell": {"a": 3.168, "c": 12.598}, "sites": [["Mg", "2c", 0, 0, 0.3191], ["Cd", "2d", "1/3", "2/3", 0.1125], ["O", "1a", 0, 0, 0], ["O", "2d", "1/3", "2/3", 0.3999], ["O", "2d", "1/3", "2/3", 0.7719], ["H", "2d", "1/3", "2/3", 0.4763]], "relaxed_in": "r²SCAN+rVV10", "before_relaxation": {"source": "a calculated one, made by putting other elements into a structure from the Materials Project or the Crystallography Open Database and relaxing it with the learned potential PET-OMat", "space_group": "P-3m1", "cell": {"a": 3.228, "c": 12.879}, "sites": [["Mg", "2c", 0, 0, 0.316], ["Cd", "2d", "1/3", "2/3", 0.1117], ["O", "1a", 0, 0, 0], ["O", "2d", "1/3", "2/3", 0.3957], ["O", "2d", "1/3", "2/3", 0.7731], ["H", "2d", "1/3", "2/3", 0.4711]]}}, "values": {"formation_energy_eV_per_atom": -1.863, "energy_above_hull_meV_per_atom": 32, "cohesive_energy_eV_per_atom": 4.15, "band_gap_eV": 1.85, "gap_is_direct": true, "least_direct_gap_eV": 1.85, "density_g_per_cm3": 5.39, "volume_Å3_per_atom": 9.95, "magnetic_order": "none", "dimensions_of_bonding": 2, "is_polar": false, "nearest_neighbours_Å": {"O–H": 0.96, "Mg–O": 2.09, "Cd–O": 2.31}, "neighbours": {"Mg": "6 O (3 at 2.09 and 3 at 2.16 Å) [MgO₆ octahedron, angles 84 to 98°]", "Cd": "6 O (3 at 2.31 and 3 at 2.34 Å) [CdO₆ octahedron, angles 85 to 94°]", "O1": "6 Cd at 2.31 Å", "O2": "1 H at 0.96 Å and 3 Mg at 2.09 Å", "O3": "3 Mg at 2.16 Å and 3 Cd at 2.34 Å", "H": "1 O at 0.96 Å, facing 3 O at 2.40 Å (O–H···O 130°)"}, "shortest_distances_of_other_pairs_Å": {"Mg–Mg": 3.17, "Cd–Cd": 3.17, "Mg–Cd": 3.18}, "lowest_mixture_of_other_formulas": [{"formula": "Mg(OH)2", "space_group": "P-3m1", "share_of_atoms": 0.455, "formation_energy_eV_per_atom": -1.908, "structure_is_from": "the Materials Project"}, {"formula": "CdO", "space_group": "Fm-3m", "share_of_atoms": 0.364, "formation_energy_eV_per_atom": -1.313, "structure_is_from": "the Materials Project"}, {"formula": "MgO", "space_group": "Fm-3m", "share_of_atoms": 0.182, "formation_energy_eV_per_atom": -3.026, "structure_is_from": "the Materials Project"}], "energy_above_that_mixture_meV_per_atom": 32}, "notes_on_the_results": {"notes": ["Through its 6 O, Mg shares edges with 6 Mg and 3 Cd, and corners with 3 Cd. Through its 6 O, Cd shares edges with 3 Mg and 9 Cd, and corners with 3 Mg and 3 Cd (Cd–O–Cd 180°).", "The strongest bonds, judged by their lengths, form layers, and the shortest contact between those is H–H at 1.92 Å. Between atoms other than H it is O–O at 3.12 Å.", "No moments survive from a start with parallel spins.", "The band gap is direct, at Γ."]}, "run_times": {"relaxation_and_ground_state": ["r²SCAN+rVV10 single point (11 atoms, 98 k-points, spin-polarised): 13 s on 4 vCPUs (Intel Xeon).", "r²SCAN+rVV10 relaxation (11 atoms, 98 k-points, 9 steps): 15 s on 4 vCPUs (Intel Xeon).", "r²SCAN+rVV10 relaxation (11 atoms, 432 k-points, 2 steps): 4 s on 16 vCPUs (Intel Xeon).", "r²SCAN+rVV10 single point with band energies, 2 runs (11 atoms, 98 k-points): 7 s (bands at 4 k-points) and 16 s (bands at 95 k-points) on 4 vCPUs (Intel Xeon).", "Together these used 4.5 vCPU-minutes."]}}